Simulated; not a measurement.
{"formula": "Ba4Nb2O9", "space_group": "P6_3/m", "property": "vacancy", "of": {"defect": "Ba vacancy", "charge": 0}, "method": {"name": "r²SCAN supercell, relaxed in a fixed cell", "program": "dft", "known_error": "In 25 pure metals the vacancy's energy was 0.3 eV from the measured one on average and up to 1.1 eV off, and five vacancies other than O's in compounds with a gap were 0.2 to 1.1 eV too low; no alloy or metallic compound was checked, and of magnetic compounds only two oxides, whose O vacancies were 0.3 and 0.9 eV too high."}, "notes": ["Those differ slightly, which adds to the error of any difference between the runs, and can by itself fail a check.", "Only the neutral defect was calculated, though in a crystal with a gap a charged one may cost less.", "An element's sites are numbered in the order in which the structure lists them.", "The remaining notes are on the crystal's structure and ground state.", "In a wide-gap oxide of Ti, V, Nb, Ta, Mo or W, the gap in r²SCAN is typically 0 to 15% below the measured edge of absorption, by our tests."], "structure": {"cell": {"a": 6.089, "c": 16.547}, "sites": [["Ba", "2a", 0, 0, 0.25], ["Ba", "2b", 0, 0, 0], ["Ba", "4f", "1/3", "2/3", 0.1351], ["Nb", "4f", "1/3", "2/3", 0.6591], ["O", "6h", 0.4733, 0.0431, 0.25], ["O", "12i", 0.1101, 0.3553, 0.6088]], "relaxed_in": "r²SCAN", "starting_structure": "a calculated one from the Materials Project"}, "values": {"formation_energy_with_its_atom_put_in_its_element_eV": null, "element_as": null, "change_of_net_moment_muB": null}, "ground_state": {"method": "r²SCAN", "program": "dft", "energy_above_hull_meV_per_atom": 0, "magnetic_order": "none"}, "notes_on_the_results": {"notes": ["Its energy isn't settled. Of the 57 atoms over 5.1 Å away, it moves 2 by more than the 0.5 Å that is allowed. The largest such move is O's 1.16 Å, so the supercell may be too small for it, or the crystal unstable. In a supercell of 90 atoms that repeats every 10.5 Å, the calculation gave 7.74 eV for the vacancy on Ba3, against bcc Ba (space group Im-3m). A lone vacancy's energy in this crystal may be very different, so nothing here counts as a value. A learned potential (PET-OMat) gave DFT its first guess. Eight further starting structures for DFT had a new bond between two of the vacancy's anions. One of those gave the lowest form."]}, "run_times": {"this_property": ["The learned potential PET-OMat, relaxations of a supercell with a vacancy (89 atoms, 3 defect positions): 6.2 min on 16 vCPUs (Intel Xeon).", "r²SCAN relaxation in a fixed cell, 25 runs (2×2×2 k-mesh): from 41 s (89 atoms, 7 steps) to 6.1 min (89 atoms, spin-polarised, 16 steps) on 16 vCPUs, summing to 52 min.", "r²SCAN single point, 48 runs (89 atoms): from 31 s to 2.5 min (both of those: 2×2×2 k-mesh, spin-polarised) on 16 vCPUs, summing to 68 min.", "r²SCAN single point, 2 runs (30 atoms): 16 s (24 k-points) and 22 s (54 k-points) on 4 vCPUs (AMD EPYC).", "r²SCAN single point, 2 runs (89 atoms, 2×2×2 k-mesh, spin-polarised): 5.3 to 5.4 min each on 16 vCPUs (AMD EPYC).", "Together these used 37 vCPU-hours.", "Its runs, timed or not, include those on the perfect crystal, but not any shared ones behind its element's energy."]}}